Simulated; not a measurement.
{"formula": "Sr2ZnTiS5", "space_group": "Cmc2_1", "property": "band gap under pressure", "method": {"name": "r²SCAN, from cells of slightly less and more volume with the shape and atoms relaxed, at 0 K", "program": "dft", "known_error": "In our tests of r²SCAN on nine mostly stiff crystals without moments, the gap's dE/d ln V was on average 1.0 eV from the measured one and its dE/dP 7 meV per GPa, though a soft crystal's error per GPa can be many times that."}, "caution": "Some of these results are doubtful; see the notes after them.", "values": {"gap_slope_with_pressure_meV_per_GPa": -14.4, "gap_slope_with_log_volume_eV": 0.76, "least_direct_gap_slope_with_log_volume_eV": 0.66, "hydrostatic_bulk_modulus_GPa": 52.7}, "structure": {"cell": {"a": 3.819, "b": 17.134, "c": 12.116}, "sites": [["Sr", "4a", 0, 0.1098, 0], ["Sr", "4a", 0, 0.1277, 0.38], ["Zn", "4a", 0, 0.4404, 0.2387], ["Ti", "4a", 0, 0.2139, 0.6689], ["S", "4a", 0, 0.0677, 0.6341], ["S", "4a", 0, 0.2829, 0.0357], ["S", "4a", 0, 0.3015, 0.3066], ["S", "4a", 0, 0.3501, 0.6837], ["S", "4a", 0, 0.4998, 0.4037]], "relaxed_in": "r²SCAN", "starting_structure": "a calculated one from the Alexandria database"}, "ground_state": {"method": "r²SCAN", "program": "dft", "energy_above_hull_meV_per_atom": 50, "band_gap_eV": 0.66, "magnetic_order": "none"}, "notes_on_the_results": {"notes": ["With 2% less and more volume (steps of 0.02 in ln V), and the shape and atoms relaxed, the pressure changes by +1.11 and −1.00 GPa, which is a bulk modulus of 52.7 GPa. Each 1% of volume changes a by 0.23%, b by 0.39% and c by 0.38%.", "The r²SCAN gap changes by −16 meV when squeezed and by +14 meV when stretched, so dE/d ln V is 0.76 eV and dE/dP is −14.4 meV per GPa.", "The least direct gap changes by −14 meV when squeezed and by +12 meV when stretched, so its dE/d ln V is 0.66 eV and its dE/dP is −12.5 meV per GPa.", "Its elastic constants didn't settle whether the structure is mechanically stable, and these results are for it with its symmetry kept.", "A slope of under 1 eV in the volume is within the method's error, so even its sign is unsure.", "The remaining notes are on the crystal's structure and ground state.", "At its size, the gap in r²SCAN is typically 20 to 40% too narrow, by our tests, and can be under half the real one."]}, "run_times": {"this_property": ["r²SCAN relaxation in a fixed cell, 6 runs (18 atoms, 120 k-points): from 23 s (3 steps) to 43 s (6 steps) on 16 vCPUs (AMD EPYC), summing to 3.3 min.", "r²SCAN single point with band energies, 3 runs (18 atoms, 81 k-points, bands at 54 k-points): 20 s each on 16 vCPUs (AMD EPYC), summing to 60 s.", "Together these used 69 vCPU-minutes."]}}